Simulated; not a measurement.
{"formula": "BaBi2O5", "space_group": "Cmcm", "property": "lattice thermal conductivity", "of": {"temperature_K": 300}, "method": {"name": "harmonic phonons by finite displacements in r²SCAN", "program": "Our DFT code for the forces and phonopy 4.13 for the interpolation, with our own scripts for the force constants and sums", "known_error": "In our tests of r²SCAN, 11 of 136 crystals with a measured structure had an imaginary mode, and in 7 crystals whose lowest mode was at 20i to 73i cm⁻¹, VASP's lay within 9 cm⁻¹ of it."}, "notes": ["The electrons are smeared by 0.15 eV, which weakens any anomaly that comes from the Fermi surface.", "In a metal an imaginary mode can depend on the functional: in our test on a compound without moments, one of about 70i cm⁻¹ in r²SCAN was a real 75 in PBEsol.", "The k-points can move a metal's low modes far: in our tests a denser mesh raised one by half in one metal, and made a large imaginary one real in another.", "The vibrations are calculated without spin–orbit coupling, which can shift them with such heavy atoms."], "caution": "Some of these results are doubtful; see the notes after them.", "structure": {"cell": {"a": 4.299, "b": 11.765, "c": 11.184}, "sites": [["Ba", "4c", 0, 0.0956, 0.25], ["Bi", "8f", 0, 0.3629, 0.0569], ["O", "4c", 0, 0.3268, 0.25], ["O", "8f", 0, 0.1778, 0.5104], ["O", "8f", 0, 0.4522, 0.611]], "relaxed_in": "r²SCAN", "starting_structure": "a calculated one from the Alexandria database"}, "values": {"conductivity_W_per_m_K": null}, "ground_state": {"method": "r²SCAN", "program": "our DFT code", "energy_above_hull_meV_per_atom": 79, "magnetic_order": "none"}, "notes_on_the_results": {"notes": ["No conductivity was calculated, since the Boltzmann equation needs every phonon to be real.", "The imaginary modes weren't calculated again with more k-points, although too few can make one where the bands are steep.", "There are imaginary modes at 6 of the 6 wavevectors that were calculated. The lowest calculated mode is 452i cm⁻¹ at Γ. It has 100% of its kinetic energy on O. O moves furthest. So the crystal, as calculated, would distort at 0 K.", "The remaining notes are on the crystal's structure and ground state.", "Learned potentials relaxed some other structures of this formula and put them higher, and DFT didn't calculate them, so one may still be lower.", "The ground state's bands, in r²SCAN, touch or overlap only slightly, and that functional can close a real gap."]}, "run_times": {"this_property": ["Our DFT code, r²SCAN single point (16 atoms, 192 k-points): 32 s on 4 vCPUs (AMD EPYC).", "Our DFT code, r²SCAN single point, 65 runs: from 15 s (16 atoms, 192 k-points) to 78 s (32 atoms, 96 k-points) on 16 vCPUs, summing to 49 min.", "phonopy, phonon spectrum and thermal properties from given force constants (16 atoms): 2 s on 4 vCPUs (AMD EPYC).", "phonopy, phonon density of states from given force constants (16 atoms): 1 s on 4 vCPUs (AMD EPYC).", "Together these used 13 vCPU-hours."]}}